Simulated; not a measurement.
{"guest": "C", "face": "θ-CuAl₂(001)", "about": "C in place of Al, from the face inwards. That bears on whether it gathers at the face of a growing film of CuAl2, or is buried in it. The face was cut from the crystal with a = 6.04, c = 4.87 Å, with Al outermost.", "method": "Plane-wave PAW DFT in VASP 6.6.1, with its usual datasets at 450 eV. rev-vdW-DF2 made the structures, from the proposals of the learned potential PET-MAD. RPBE, BEEF-vdW and r²SCAN+rVV10 are single points on those, with all lengths scaled to each one's own lattice. The face is an ideal one, in a small cell with no other defect, and energies are electronic unless they say otherwise. The slab is Al48Cu20, 11.9 Å thick with its lowest 24 atoms held, in a cell of 0.73 nm² by 25.7 Å. Its k-mesh is 3×3 for structures and 4×4 shifted for energies, which are extrapolated from a Gaussian smearing of 0.2 eV, and have a dipole correction. The slab's runs have no spin, and each state was tested for a magnet from one start in rev-vdW-DF2. Against rev-vdW-DF2's, lengths are +1.1% in RPBE, +0.4% in BEEF-vdW, -1.1% in r²SCAN+rVV10. The guest is counted from CH4 less 2 H2, in the gas, and the atom that it replaces from solid Al, which needn't be in equilibrium with this compound.", "search": "One Al atom was replaced in each of 3 of its planes. At each site, PET-MAD relaxed 32 starts up to 1.5 Å off the site, and DFT the lowest one or two that stayed within 2.4 Å of it and left the other atoms on theirs. Any structure in which whole planes of the film had slid was set aside, even if lower, since these values are for the unfaulted film. The guest may be lower between the atoms, on top of the face, or where a neighbour has filled the site, none of which is sought here, and nor is any barrier.", "known_errors": ["Our check against measurements, mostly quoted ones, had only lone atoms in pure metals, with no halogen and only two on a lattice site. It added the interstitials' zero-point energies. For the deepest H's energy against the enthalpy of solution in the bulk, in 14 cases (H), rev-vdW-DF2 was off by a mean 0.11 eV (24% of their mean size), and by 21% in the changes between them, which met our mark. The first figure is 42% in RPBE, 52% in BEEF-vdW and 23% in r²SCAN+rVV10. For the face's state against the deepest, beside the enthalpy of segregation, in 15 cases (C, S, Si and H), rev-vdW-DF2 was off by a mean 0.29 eV (23% of their mean size), and by 56% in the changes between them, which missed our mark. The first figure is 25% in RPBE, 25% in BEEF-vdW and 30% in r²SCAN+rVV10. Those on a lattice site were off by 0.70 eV (50%) and 0.75 eV (79%), against measurements that we had marked beforehand as weak.", "In random samples, the differences between a case's states and tops moved by a mean 0.01 eV (1% of their mean size) and at most 0.10 eV, in 174 cases, with two more k-points each way in rev-vdW-DF2. Lone atoms' formation energies then moved by a mean 0.01 eV (1% of their mean size) and at most 0.14 eV, in 171 cases. The Bader charges' grid wasn't tested.", "Our DFT code, a second code with its own datasets, differed on the energies between states and tops by a mean 0.02 eV (1% of their mean size) and at most 0.14 eV, in 122 cases, and in r²SCAN+rVV10 by a mean 0.02 eV (1% of their mean size) and at most 0.15 eV, in 122 cases. It didn't repeat the formation energies.", "On lattice sites, a larger slab moved those differences in rev-vdW-DF2 by a mean 0.11 eV (13% of their mean size) and at most 0.53 eV, in 18 cases, and the formation energies by a mean 0.09 eV (5% of their mean size) and at most 0.59 eV, in 20 cases.", "Between the atoms, a larger slab moved those differences in rev-vdW-DF2 by a mean 0.08 eV (4% of their mean size) and at most 0.37 eV, in 9 cases, and the formation energies by a mean 0.05 eV (4% of their mean size) and at most 0.20 eV, in 9 cases.", "With three times the starts, on the same potential, 1 of 119 states and 1 of 15 tops were new or over 0.05 eV lower."], "sites": [{"site_under_the_outermost_atoms_Å": 0.0, "the_guest_lies": "beside or over the vacancy, rather than in it", "formation_energy_eV": {"rev-vdW-DF2": 2.92, "RPBE": 3.2, "BEEF-vdW": 2.87, "r²SCAN+rVV10": 3.17, "range": "0.33 eV, 11% of their mean size", "signs": "agree"}, "energy_over_that_at_4.7_Å_eV": {"rev-vdW-DF2": -0.58, "RPBE": -0.71, "BEEF-vdW": -0.76, "r²SCAN+rVV10": -0.59, "range": "0.18 eV, 27% of their mean size", "signs": "agree"}, "in_rev-vdW-DF2": {"move_off_the_site_Å": 2.08, "height_over_the_clean_face's_outermost_atoms_Å": -0.32, "nearest_neighbours_Å": {"Al": [1.92, 1.92, 2.02], "Cu": [2.18, 2.26]}, "bader_charge_e": -2.27, "largest_move_of_a_film_atom_Å": 0.49, "it_and_its_neighbours_Å": "C 0.00 0.00 -0.32; Al 0.05 1.86 0.16; Al 0.88 -1.68 0.00; Al -0.03 -0.24 -2.32; Cu -2.03 0.61 -0.85; Cu 2.08 0.65 -0.91"}}, {"site_under_the_outermost_atoms_Å": 2.3, "the_guest_lies": "beside or over the vacancy, rather than in it", "formation_energy_eV": {"rev-vdW-DF2": 3.54, "RPBE": 3.83, "BEEF-vdW": 3.54, "r²SCAN+rVV10": 3.74, "range": "0.29 eV, 8% of their mean size", "signs": "agree"}, "energy_over_that_at_4.7_Å_eV": {"rev-vdW-DF2": 0.04, "RPBE": -0.08, "BEEF-vdW": -0.09, "r²SCAN+rVV10": -0.01, "range": "0.13 eV, of values near zero", "signs": "differ"}, "in_rev-vdW-DF2": {"move_off_the_site_Å": 1.91, "height_over_the_clean_face's_outermost_atoms_Å": -0.67, "nearest_neighbours_Å": {"Al": [1.97, 2.0, 2.1, 2.11], "Cu": [2.09]}, "bader_charge_e": -2.49, "largest_move_of_a_film_atom_Å": 1.1, "it_and_its_neighbours_Å": "C 0.00 0.00 -0.67; Al 1.10 -1.48 0.03; Al 0.32 1.88 -0.08; Cu -1.22 -1.62 -1.19; Al -2.02 0.52 -0.41; Al 1.27 0.31 -2.31"}}, {"site_under_the_outermost_atoms_Å": 4.7, "the_guest_lies": "beside or over the vacancy, rather than in it", "formation_energy_eV": {"rev-vdW-DF2": 3.5, "RPBE": 3.9, "BEEF-vdW": 3.63, "r²SCAN+rVV10": 3.76, "range": "0.40 eV, 11% of their mean size", "signs": "agree"}, "in_rev-vdW-DF2": {"move_off_the_site_Å": 1.38, "height_over_the_clean_face's_outermost_atoms_Å": -5.93, "nearest_neighbours_Å": {"Al": [2.0, 2.03, 2.06, 2.11], "Cu": [2.31]}, "bader_charge_e": -2.41, "largest_move_of_a_film_atom_Å": 0.51, "it_and_its_neighbours_Å": "C 0.00 0.00 -5.93; Al -0.81 1.31 -7.21; Al -1.59 -0.13 -4.67; Al -0.72 -1.53 -7.10; Al 1.88 -0.19 -6.87; Cu 1.25 1.94 -5.81"}}], "doubts": ["Some of these results are doubtful; see the notes after them."], "notes_on_the_results": {"doubts": ["The state at 2.3 Å has a whole plane of the film shifted sideways by 0.3 Å, so its energy may depend on the slab's size.", "The state at 2.3 Å isn't the lowest that was found. A structure with one of the film's atoms moved by over 1.5 Å lies 0.66 eV lower, in rev-vdW-DF2 on the structures' mesh, and such structures weren't sought for themselves."]}, "run_times": ["rev-vdW-DF2 single points on a crystal at several volumes in VASP, 2 runs (1 to 6 atoms): 364 to 532 s each on 16 vCPUs (AMD EPYC).", "RPBE single points on a crystal at several volumes in VASP, 2 runs (1 to 6 atoms): 19 to 125 s each on 16 vCPUs (AMD EPYC).", "BEEF-vdW single points on a crystal at several volumes in VASP, 2 runs (1 to 6 atoms): 347 to 625 s each on 16 vCPUs (AMD EPYC).", "r²SCAN+rVV10 single points on a crystal at several volumes in VASP, 2 runs (1 to 6 atoms): 100 to 693 s each on 16 vCPUs (AMD EPYC).", "a search with the learned potential PET-MAD, 4 runs (68 atoms): 65 to 134 s each on 16 vCPUs (AMD EPYC).", "rev-vdW-DF2 relaxation of a slab in VASP, with the learned potential PET-MAD choosing the steps, 9 runs (68 atoms): 616 to 2,656 s each on 16 vCPUs (AMD EPYC, Intel Xeon).", "rev-vdW-DF2 single point on a slab in VASP, with Bader's charges by critic2, 6 runs (68 atoms): 383 to 650 s each on 16 vCPUs (AMD EPYC).", "RPBE, BEEF-vdW and r²SCAN+rVV10 single points on a slab in VASP, 4 runs (68 atoms): 2,288 to 4,596 s each on 16 vCPUs (AMD EPYC).", "rev-vdW-DF2 test for spin in VASP, 4 runs (68 atoms): 1,877 to 11,587 s each on 16 vCPUs (AMD EPYC).", "rev-vdW-DF2 relaxation of a molecule, and its single points in four functionals, in VASP, 2 runs (2 to 5 atoms): 132 to 153 s each on 16 vCPUs (AMD EPYC)."]}